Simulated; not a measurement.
{"material": "amorphous Hf₀.₈Al₀.₂O₁.₁₆N₀.₅ on InGaAs₂", "family": "amorphous insulators on silicon, germanium and other cubic channels", "design": {"channel": "InGaAs2", "host": "Hf", "guest": "Al", "share": 0.2, "nitrogen": 0.3}, "what": "one periodic stack of amorphous Hf₀.₈Al₀.₂O₁.₁₆N₀.₅ and InGaAs₂(001), with two interfaces", "formula": "Al11Ga24Hf45In24As40N31O72", "method": "A stack is periodic, with two abrupt interfaces on InGaAs₂(001), and has no native oxide, interlayer, hydrogen or fixed charge. Both of the channel's faces end in Ga and In. The insulator has just enough extra anions to take the electrons of the faces' cut bonds. The channel is an unstrained, ordered cell of eight atoms, and not a random alloy. The insulator was melted and quenched between the faces by the learned potential PET-MAD, with every mass set to 25 u, under restraints that keep the channel whole, its back bonds free of anions, the anions apart and the film unpolarised. Then r²SCAN relaxed it for up to about eight steps at one k-point, with the channel's inner planes held, and lined up the two sides by the potentials at their atoms. The insulator's edges are medians over 6 cells of the glass alone, which PET-MAD quenched and r²SCAN relaxed. They are from PBE0 with 1/ε∞ of exact exchange, in one snapshot of PET-MAD's zero-point and 300 K vibrations. The channel's edges are HSE06's at r²SCAN's lattice, with the valence edge raised as spin–orbit coupling raises r²SCAN's. The code is our DFT code, but for the channel's lattice and spin–orbit shift and the glass's ε∞, which are VASP's.", "check_against_measurements": {"summary": "This method failed its check, against internal photoemission from one group on 12 channels and photoemission from seven groups on silicon. Between channels, a change in the insulator's conduction edge over the channel's valence edge was 0.68 eV off (root mean square), where 0.5 was allowed and predicting no change gives 0.70. A change of insulator was 0.69 eV off for electrons, against 0.64, and 0.87 for holes, against 0.92. Without silica, both were about twice as far off as predicting no change. Against internal photoemission, the conduction edges of insulators other than silica lay 0.5 eV too low on silicon, on average, and 0.5 eV too high on germanium. Barriers for holes were 0.7 eV too high on average, and Al₂O₃'s and HfO₂'s on silicon 0.9 to 2.3 eV too high. Nine of the alloy channels weren't compared, SiGe among them. The channel's gap, which the barrier for electrons subtracts, is unchecked, as are the density, the permittivity and the bonds.", "properties": {}}, "caveats": ["The potential feels no long-range field, and it sets where the ions near the interface end up, and so the interface's dipole. Melting eight pairs again in r²SCAN moved their mean barriers by up to 0.7 eV, and the standard errors leave that out.", "A stack has a gap if r²SCAN gives it over 0.3 eV at its one k-point. The others are averaged in, and the mean is unsound if they are the majority.", "By our own rule, a cell is partly crystallised if its cations' strongest Bragg peak is over half a perfect crystal's. Glassy ones have 0.15 to 0.4 of it, and some lie between.", "The hybrid's gaps of these glasses can miss those of real films by about 2 eV either way. Silica's is 9.9 eV against a measured 8.9 (Afanas'ev and Stesmans, 2000)."], "against_photoemission": "This very pair wasn't compared. In the check's HfO₂ on InGaAs₂, the insulator's conduction edge over the channel's valence edge is within 0.1 eV of one group's measured value, and the barrier for holes is 0.55 eV above what follows from that group's gap of the insulator. Nitrogen moves the valence edge, and this design may miss by another amount.", "this_stack": {"electron_barrier_ev": 1.831, "hole_barrier_ev": 1.974, "r2scan_gap_at_one_k_point_ev": 1.365}, "mean_of_all_stacks": {"electron_barrier_ev": 2.188, "hole_barrier_ev": 1.612, "percent_with_a_gap": 100.0}, "partly_crystallised": false, "strongest_bragg_peak_of_the_cations": 0.255, "mean_atom_of_the_channel_faces": {"bonds_to_insulator_anions": 2.188, "bonds_to_insulator_cations": 0.312, "bonds_along_the_face": 0.0, "share_with_under_four_bonds": 0.0}, "largest_force_left_ev_angstrom": 0.086, "quench_ps": 14.1, "structure_from_learned_potential": {"lattice_angstrom": [[11.782, 0.0, 0.0], [0.0, 11.782, 0.0], [0.0, 0.0, 31.653]], "sites_fractional": [["Ga", 0.9983, 0.0223, 0.4501], ["In", 0.2302, 0.247, 0.4455], ["Ga", 0.9716, 0.5113, 0.4651], ["In", 0.191, 0.7229, 0.4661], ["Ga", 0.4578, 0.0013, 0.4898], ["In", 0.7691, 0.2885, 0.4857], ["Ga", 0.4972, 0.5206, 0.4651], ["In", 0.7217, 0.7606, 0.4626], ["As", 0.0915, 0.391, 0.4158], ["As", 0.3924, 0.1151, 0.4222], ["As", 0.1049, 0.8723, 0.4139], ["As", 0.3638, 0.6308, 0.4212], ["As", 0.6116, 0.37, 0.4288], ["As", 0.8653, 0.1534, 0.419], ["As", 0.5979, 0.9009, 0.422], ["As", 0.8681, 0.637, 0.4183], ["Ga", 0.9924, 0.2509, 0.3706], ["In", 0.2526, 0.9969, 0.3726], ["Ga", 0.9943, 0.7477, 0.3697], ["In", 0.2472, 0.5001, 0.3715], ["Ga", 0.5033, 0.2454, 0.3751], ["In", 0.7481, 0.0026, 0.374], ["Ga", 0.4989, 0.7571, 0.3753], ["In", 0.7409, 0.4938, 0.3744], ["As", 0.1151, 0.125, 0.3257], ["As", 0.385, 0.375, 0.3257], ["As", 0.1151, 0.625, 0.3257], ["As", 0.385, 0.875, 0.3257], ["As", 0.6151, 0.125, 0.3257], ["As", 0.885, 0.375, 0.3257], ["As", 0.6151, 0.625, 0.3257], ["As", 0.885, 0.875, 0.3257], ["Ga", 0.0, 0.0, 0.2792], ["In", 0.25, 0.25, 0.2792], ["Ga", 0.0, 0.5, 0.2792], ["In", 0.25, 0.75, 0.2792], ["Ga", 0.5, 0.0, 0.2792], ["In", 0.75, 0.25, 0.2792], ["Ga", 0.5, 0.5, 0.2792], ["In", 0.75, 0.75, 0.2792], ["As", 0.1151, 0.375, 0.2326], ["As", 0.385, 0.125, 0.2326], ["As", 0.1151, 0.875, 0.2326], ["As", 0.385, 0.625, 0.2326], ["As", 0.6151, 0.375, 0.2326], ["As", 0.885, 0.125, 0.2326], ["As", 0.6151, 0.875, 0.2326], ["As", 0.885, 0.625, 0.2326], ["Ga", 0.0, 0.25, 0.1861], ["In", 0.25, 0.0, 0.1861], ["Ga", 0.0, 0.75, 0.1861], ["In", 0.25, 0.5, 0.1861], ["Ga", 0.5, 0.25, 0.1861], ["In", 0.75, 0.0, 0.1861], ["Ga", 0.5, 0.75, 0.1861], ["In", 0.75, 0.5, 0.1861], ["As", 0.1151, 0.125, 0.1396], ["As", 0.385, 0.375, 0.1396], ["As", 0.1151, 0.625, 0.1396], ["As", 0.385, 0.875, 0.1396], ["As", 0.6151, 0.125, 0.1396], ["As", 0.885, 0.375, 0.1396], ["As", 0.6151, 0.625, 0.1396], ["As", 0.885, 0.875, 0.1396], ["Ga", 0.9995, 0.0042, 0.095], ["In", 0.2522, 0.253, 0.0916], ["Ga", 0.9936, 0.5044, 0.0941], ["In", 0.2562, 0.7496, 0.0916], ["Ga", 0.5044, 0.9959, 0.095], ["In", 0.7541, 0.2489, 0.0895], ["Ga", 0.5057, 0.4916, 0.0908], ["In", 0.7588, 0.7429, 0.091], ["As", 0.1177, 0.3959, 0.0471], ["As", 0.3937, 0.1192, 0.0502], ["As", 0.1194, 0.8886, 0.0506], ["As", 0.4001, 0.6238, 0.0427], ["As", 0.6162, 0.3648, 0.0387], ["As", 0.9008, 0.1267, 0.0432], ["As", 0.6345, 0.8894, 0.0462], ["As", 0.8921, 0.617, 0.0411], ["Ga", 0.0447, 0.2424, 0.001], ["In", 0.2308, 0.0367, 0.0051], ["Ga", 0.0193, 0.7647, 0.0013], ["In", 0.2178, 0.5529, 1.0], ["Ga", 0.4976, 0.221, 0.9955], ["In", 0.7965, 0.9766, 0.9935], ["Ga", 0.5504, 0.7377, 0.0046], ["In", 0.7372, 0.5042, 0.9915], ["Hf", 0.8003, 0.7547, 0.9332], ["O", 0.2995, 0.9519, 0.7218], ["Hf", 0.66, 0.1927, 0.9043], ["N", 0.2204, 0.6449, 0.7605], ["O", 0.7368, 0.1894, 0.7304], ["Hf", 0.7645, 0.3593, 0.7433], ["O", 0.7767, 0.75, 0.6539], ["O", 0.6245, 0.7564, 0.8781], ["N", 0.5617, 0.1235, 0.9539], ["Al", 0.8625, 0.6249, 0.6835], ["O", 0.6978, 0.1734, 0.6415], ["Al", 0.6857, 0.4857, 0.6685], ["Hf", 0.789, 0.4147, 0.8685], ["O", 0.328, 0.0798, 0.8208], ["Hf", 0.4743, 0.2962, 0.7512], ["Hf", 0.8136, 0.4861, 0.5618], ["O", 0.6171, 0.6583, 0.7894], ["Hf", 0.5396, 0.9667, 0.9305], ["Hf", 0.9919, 0.4624, 0.9281], ["N", 0.8206, 0.354, 0.8036], ["Hf", 0.0202, 0.9123, 0.8677], ["O", 0.8203, 0.4423, 0.9353], ["Hf", 0.3742, 0.0641, 0.6842], ["O", 0.9375, 0.8419, 0.5706], ["Hf", 0.5205, 0.7069, 0.5315], ["O", 0.0993, 0.8784, 0.7517], ["O", 0.289, 0.9604, 0.9483], ["O", 0.5951, 0.8363, 0.6178], ["N", 0.0362, 0.1309, 0.5684], ["Hf", 0.9333, 0.1406, 0.9125], ["N", 0.9758, 0.4478, 0.8664], ["N", 0.8225, 0.2365, 0.8767], ["N", 0.9741, 0.5857, 0.7868], ["Al", 0.5703, 0.7958, 0.77], ["N", 0.5777, 0.9285, 0.7977], ["O", 0.8509, 0.6473, 0.5617], ["N", 0.8963, 0.0282, 0.8577], ["O", 0.9722, 0.8951, 0.6624], ["O", 0.4149, 0.0035, 0.6233], ["O", 0.3497, 0.4045, 0.8888], ["O", 0.6469, 0.409, 0.6226], ["O", 0.4299, 0.8397, 0.4971], ["Hf", 0.0829, 0.2476, 0.7329], ["O", 0.0993, 0.6416, 0.5987], ["O", 0.1786, 0.457, 0.9364], ["N", 0.0266, 0.2259, 0.801], ["O", 0.4485, 0.5352, 0.5237], ["Al", 0.4452, 0.8567, 0.6164], ["Hf", 0.9754, 0.3975, 0.6574], ["O", 0.5492, 0.0658, 0.5345], ["N", 0.8979, 0.8356, 0.9737], ["N", 0.4055, 0.2398, 0.6914], ["Hf", 0.6513, 0.0259, 0.7422], ["O", 0.6531, 0.8371, 0.725], ["O", 0.0731, 0.0251, 0.9128], ["N", 0.6433, 0.6466, 0.9639], ["N", 0.1439, 0.3244, 0.671], ["O", 0.201, 0.0471, 0.6578], ["Hf", 0.2201, 0.2316, 0.8124], ["O", 0.6332, 0.364, 0.8908], ["O", 0.2605, 0.566, 0.6629], ["Al", 0.1287, 0.6363, 0.651], ["Hf", 0.1082, 0.9349, 0.6919], ["N", 0.7661, 0.977, 0.583], ["O", 0.1976, 0.8432, 0.887], ["Al", 0.2648, 0.5306, 0.8862], ["O", 0.5801, 0.5925, 0.6762], ["Hf", 0.7613, 0.8043, 0.5854], ["Hf", 0.4969, 0.0585, 0.8296], ["O", 0.0155, 0.0992, 0.7061], ["Hf", 0.9153, 0.0046, 0.5512], ["Hf", 0.5608, 0.2793, 0.6523], ["N", 0.7899, 0.5846, 0.8441], ["O", 0.1141, 0.1109, 0.4729], ["O", 0.7633, 0.0528, 0.7938], ["N", 0.157, 0.3833, 0.7735], ["O", 0.993, 0.2885, 0.9445], ["N", 0.1804, 0.1894, 0.9784], ["Hf", 0.3127, 0.3978, 0.6734], ["Hf", 0.5237, 0.6657, 0.9165], ["O", 0.7827, 0.8017, 0.8015], ["O", 0.4603, 0.8048, 0.9521], ["N", 0.8898, 0.7416, 0.7257], ["O", 0.5793, 0.6184, 0.5833], ["Al", 0.3094, 0.8653, 0.5327], ["O", 0.8742, 0.8065, 0.8779], ["O", 0.4771, 0.7089, 0.7367], ["Al", 0.8478, 0.8561, 0.6896], ["O", 0.4183, 0.7839, 0.664], ["Hf", 0.3216, 0.6729, 0.7085], ["Hf", 0.2478, 0.0228, 0.8857], ["Hf", 0.8679, 0.175, 0.8175], ["N", 0.32, 0.0228, 0.5289], ["O", 0.799, 0.1066, 0.9446], ["N", 0.3839, 0.4831, 0.7293], ["Hf", 0.5302, 0.4621, 0.5752], ["O", 0.9354, 0.6296, 0.9226], ["Al", 0.2848, 0.4757, 0.7792], ["Hf", 0.8521, 0.1501, 0.6835], ["O", 0.943, 0.3967, 0.586], ["O", 0.6881, 0.889, 0.9429], ["N", 0.2606, 0.1958, 0.591], ["N", 0.9183, 0.3262, 0.7141], ["Al", 0.9262, 0.2451, 0.5787], ["N", 0.0174, 0.5741, 0.6848], ["O", 0.1697, 0.7591, 0.6832], ["O", 0.5346, 0.1484, 0.7728], ["Hf", 0.484, 0.3827, 0.8506], ["O", 0.6723, 0.7897, 0.5315], ["Hf", 0.7513, 0.9283, 0.8384], ["Hf", 0.218, 0.7064, 0.8218], ["Hf", 0.257, 0.2957, 0.936], ["Hf", 0.0528, 0.6817, 0.7384], ["O", 0.7899, 0.9914, 0.7002], ["Hf", 0.5895, 0.7593, 0.6745], ["O", 0.5418, 0.5536, 0.8675], ["O", 0.6355, 0.0293, 0.877], ["O", 0.5297, 0.2277, 0.5902], ["N", 0.8054, 0.1998, 0.5448], ["O", 0.3125, 0.5551, 0.8292], ["O", 0.3979, 0.3083, 0.9655], ["N", 0.1569, 0.7093, 0.976], ["Hf", 0.8114, 0.6503, 0.7746], ["N", 0.9422, 0.2277, 0.636], ["N", 0.365, 0.3295, 0.8017], ["Hf", 0.2714, 0.7881, 0.9391], ["N", 0.7517, 0.5408, 0.7257], ["O", 0.5698, 0.419, 0.7891], ["O", 0.6655, 0.4208, 0.5405], ["Hf", 0.5562, 0.54, 0.7411], ["N", 0.1738, 0.7996, 0.5259], ["O", 0.0539, 0.7725, 0.8277], ["O", 0.5958, 0.6397, 0.4793], ["O", 0.3916, 0.7931, 0.5723], ["O", 0.3115, 0.8399, 0.8078], ["Hf", 0.6777, 0.1214, 0.5763], ["Hf", 0.1251, 0.1766, 0.6284], ["O", 0.8714, 0.4395, 0.5029], ["Hf", 0.2309, 0.9667, 0.7803], ["O", 0.2576, 0.2758, 0.5087], ["O", 0.3477, 0.6412, 0.9135], ["O", 0.057, 0.6108, 0.4967], ["O", 0.14, 0.6096, 0.8714], ["O", 0.4209, 0.9803, 0.8831], ["Hf", 0.1841, 0.1421, 0.5301], ["Al", 0.6488, 0.639, 0.8434], ["N", 0.6056, 0.377, 0.7068], ["O", 0.5257, 0.2122, 0.859], ["O", 0.4276, 0.4048, 0.6273], ["O", 0.9108, 0.9627, 0.4929], ["Hf", 0.9621, 0.6404, 0.8565], ["O", 0.8238, 0.513, 0.6458], ["O", 0.2116, 0.1439, 0.7565], ["Hf", 0.4033, 0.116, 0.5756], ["Hf", 0.9959, 0.4106, 0.8024], ["Hf", 0.0389, 0.7127, 0.5494], ["O", 0.2297, 0.1984, 0.8812], ["O", 0.1355, 0.0036, 0.8336], ["O", 0.5304, 0.0248, 0.6978]]}, "structure_after_r2scan": {"lattice_angstrom": [[11.782, 0.0, 0.0], [0.0, 11.782, 0.0], [0.0, 0.0, 31.653]], "sites_fractional": [["Ga", 0.9993, 0.0145, 0.4496], ["In", 0.2251, 0.2414, 0.447], ["Ga", 0.9681, 0.5063, 0.4682], ["In", 0.191, 0.7185, 0.4665], ["Ga", 0.4783, 0.9775, 0.4892], ["In", 0.772, 0.2855, 0.4896], ["Ga", 0.5046, 0.5153, 0.464], ["In", 0.7304, 0.7571, 0.4648], ["As", 0.09, 0.3884, 0.4174], ["As", 0.3927, 0.1187, 0.4222], ["As", 0.1083, 0.8677, 0.4132], ["As", 0.3661, 0.6283, 0.4227], ["As", 0.6149, 0.3629, 0.4285], ["As", 0.8682, 0.1522, 0.4204], ["As", 0.6017, 0.8956, 0.4239], ["As", 0.8705, 0.634, 0.4189], ["Ga", 0.9927, 0.25, 0.371], ["In", 0.2546, 0.9996, 0.3734], ["Ga", 0.9942, 0.746, 0.3699], ["In", 0.2467, 0.4989, 0.3727], ["Ga", 0.4995, 0.2457, 0.3746], ["In", 0.7485, 0.005, 0.3751], ["Ga", 0.4966, 0.7551, 0.3762], ["In", 0.74, 0.4922, 0.3753], ["As", 0.1151, 0.125, 0.3257], ["As", 0.385, 0.375, 0.3257], ["As", 0.1151, 0.625, 0.3257], ["As", 0.385, 0.875, 0.3257], ["As", 0.6151, 0.125, 0.3257], ["As", 0.885, 0.375, 0.3257], ["As", 0.6151, 0.625, 0.3257], ["As", 0.885, 0.875, 0.3257], ["Ga", 0.0, 0.0, 0.2792], ["In", 0.25, 0.25, 0.2792], ["Ga", 0.0, 0.5, 0.2792], ["In", 0.25, 0.75, 0.2792], ["Ga", 0.5, 0.0, 0.2792], ["In", 0.75, 0.25, 0.2792], ["Ga", 0.5, 0.5, 0.2792], ["In", 0.75, 0.75, 0.2792], ["As", 0.1151, 0.375, 0.2326], ["As", 0.385, 0.125, 0.2326], ["As", 0.1151, 0.875, 0.2326], ["As", 0.385, 0.625, 0.2326], ["As", 0.6151, 0.375, 0.2326], ["As", 0.885, 0.125, 0.2326], ["As", 0.6151, 0.875, 0.2326], ["As", 0.885, 0.625, 0.2326], ["Ga", 0.0, 0.25, 0.1861], ["In", 0.25, 0.0, 0.1861], ["Ga", 0.0, 0.75, 0.1861], ["In", 0.25, 0.5, 0.1861], ["Ga", 0.5, 0.25, 0.1861], ["In", 0.75, 0.0, 0.1861], ["Ga", 0.5, 0.75, 0.1861], ["In", 0.75, 0.5, 0.1861], ["As", 0.1151, 0.125, 0.1396], ["As", 0.385, 0.375, 0.1396], ["As", 0.1151, 0.625, 0.1396], ["As", 0.385, 0.875, 0.1396], ["As", 0.6151, 0.125, 0.1396], ["As", 0.885, 0.375, 0.1396], ["As", 0.6151, 0.625, 0.1396], ["As", 0.885, 0.875, 0.1396], ["Ga", 0.0023, 0.0003, 0.0947], ["In", 0.2567, 0.2474, 0.0915], ["Ga", 0.9981, 0.4989, 0.0937], ["In", 0.2601, 0.7448, 0.0916], ["Ga", 0.5092, 0.9906, 0.0947], ["In", 0.7569, 0.2447, 0.0893], ["Ga", 0.5089, 0.4869, 0.0906], ["In", 0.7611, 0.7395, 0.0912], ["As", 0.1184, 0.3839, 0.0465], ["As", 0.3944, 0.1086, 0.05], ["As", 0.1187, 0.8778, 0.0508], ["As", 0.4023, 0.6164, 0.0423], ["As", 0.6152, 0.3537, 0.0385], ["As", 0.9003, 0.1175, 0.0426], ["As", 0.6356, 0.8799, 0.0446], ["As", 0.8933, 0.6102, 0.0415], ["Ga", 0.0466, 0.227, 0.0008], ["In", 0.233, 0.0203, 0.0046], ["Ga", 0.0216, 0.7514, 0.0009], ["In", 0.2218, 0.5386, 0.0001], ["Ga", 0.5014, 0.2016, 0.9943], ["In", 0.7998, 0.9606, 0.9929], ["Ga", 0.5556, 0.7239, 0.0039], ["In", 0.7422, 0.4897, 0.9923], ["Hf", 0.8039, 0.7358, 0.933], ["O", 0.3038, 0.9323, 0.7221], ["Hf", 0.6656, 0.1712, 0.9041], ["N", 0.2271, 0.6259, 0.7616], ["O", 0.742, 0.1695, 0.7316], ["Hf", 0.7707, 0.3377, 0.7439], ["O", 0.7835, 0.731, 0.6562], ["O", 0.6233, 0.7344, 0.8782], ["N", 0.5652, 0.1013, 0.9535], ["Al", 0.8689, 0.6072, 0.6845], ["O", 0.7023, 0.1559, 0.6417], ["Al", 0.6919, 0.4663, 0.6687], ["Hf", 0.7935, 0.3939, 0.8699], ["O", 0.3312, 0.0584, 0.8209], ["Hf", 0.4783, 0.2744, 0.7514], ["Hf", 0.804, 0.4795, 0.5688], ["O", 0.6164, 0.6234, 0.7904], ["Hf", 0.5434, 0.9445, 0.9304], ["Hf", 0.9973, 0.4439, 0.9294], ["N", 0.8292, 0.3344, 0.8038], ["Hf", 0.0233, 0.8921, 0.8689], ["O", 0.8258, 0.4239, 0.9363], ["Hf", 0.3795, 0.0404, 0.6832], ["O", 0.9482, 0.8327, 0.5703], ["Hf", 0.54, 0.6856, 0.5344], ["O", 0.1019, 0.86, 0.7522], ["O", 0.2948, 0.9423, 0.9486], ["O", 0.6021, 0.8048, 0.6169], ["N", 0.0472, 0.1171, 0.5681], ["Hf", 0.9382, 0.1223, 0.9124], ["N", 0.9813, 0.4266, 0.868], ["N", 0.8267, 0.2142, 0.8755], ["N", 0.9808, 0.5633, 0.7884], ["Al", 0.6052, 0.7729, 0.7734], ["N", 0.5826, 0.9119, 0.7968], ["O", 0.8642, 0.6342, 0.5651], ["N", 0.9005, 0.007, 0.8575], ["O", 0.9741, 0.8673, 0.6664], ["O", 0.4244, 0.9806, 0.6222], ["O", 0.3524, 0.382, 0.8879], ["O", 0.6582, 0.3894, 0.6218], ["O", 0.4477, 0.8169, 0.4986], ["Hf", 0.0897, 0.227, 0.7334], ["O", 0.1096, 0.6296, 0.6003], ["O", 0.1843, 0.4385, 0.9372], ["N", 0.0326, 0.2032, 0.8005], ["O", 0.4637, 0.5185, 0.5248], ["Al", 0.454, 0.8336, 0.6166], ["Hf", 0.9825, 0.3788, 0.6569], ["O", 0.5646, 0.0483, 0.5344], ["N", 0.9034, 0.8229, 0.9711], ["N", 0.4121, 0.2185, 0.6904], ["Hf", 0.6556, 0.0075, 0.7421], ["O", 0.6719, 0.8189, 0.725], ["O", 0.0761, 0.0046, 0.9133], ["N", 0.6507, 0.6323, 0.9639], ["N", 0.1507, 0.306, 0.6708], ["O", 0.2064, 0.0212, 0.6562], ["Hf", 0.2248, 0.21, 0.8134], ["O", 0.6392, 0.3407, 0.892], ["O", 0.2679, 0.5477, 0.6643], ["Al", 0.1364, 0.6186, 0.6526], ["Hf", 0.1124, 0.9131, 0.6922], ["N", 0.7756, 0.9623, 0.5844], ["O", 0.2044, 0.8213, 0.8875], ["Al", 0.2703, 0.5095, 0.887], ["O", 0.588, 0.574, 0.6754], ["Hf", 0.7768, 0.7886, 0.588], ["Hf", 0.5002, 0.0369, 0.8295], ["O", 0.0227, 0.0803, 0.7052], ["Hf", 0.9209, 0.9952, 0.5496], ["Hf", 0.566, 0.2609, 0.6522], ["N", 0.7957, 0.5628, 0.8453], ["O", 0.1184, 0.0977, 0.473], ["O", 0.7767, 0.0225, 0.7918], ["N", 0.1627, 0.3618, 0.7751], ["O", 0.9968, 0.27, 0.9439], ["N", 0.1821, 0.173, 0.9784], ["Hf", 0.3196, 0.3802, 0.6728], ["Hf", 0.5276, 0.6421, 0.9171], ["O", 0.755, 0.7703, 0.8012], ["O", 0.4658, 0.7852, 0.9522], ["N", 0.8928, 0.7186, 0.7296], ["O", 0.6255, 0.5764, 0.5776], ["Al", 0.3258, 0.8453, 0.5326], ["O", 0.8737, 0.7855, 0.8755], ["O", 0.4936, 0.6918, 0.7355], ["Al", 0.8465, 0.8356, 0.6944], ["O", 0.4236, 0.7647, 0.6643], ["Hf", 0.331, 0.6554, 0.71], ["Hf", 0.2527, 0.0009, 0.8856], ["Hf", 0.8735, 0.151, 0.8163], ["N", 0.3375, 0.0046, 0.5267], ["O", 0.8038, 0.0888, 0.9443], ["N", 0.3898, 0.4639, 0.7298], ["Hf", 0.5404, 0.4266, 0.5725], ["O", 0.9407, 0.6117, 0.9232], ["Al", 0.2898, 0.4568, 0.78], ["Hf", 0.8591, 0.1335, 0.6834], ["O", 0.9381, 0.3827, 0.5872], ["O", 0.6937, 0.8702, 0.9411], ["N", 0.2717, 0.1699, 0.5912], ["N", 0.9234, 0.3047, 0.7132], ["Al", 0.9343, 0.2311, 0.5784], ["N", 0.0229, 0.5575, 0.6858], ["O", 0.1777, 0.7397, 0.685], ["O", 0.5398, 0.1277, 0.7723], ["Hf", 0.4888, 0.3606, 0.8502], ["O", 0.6889, 0.7736, 0.5332], ["Hf", 0.7531, 0.9072, 0.8387], ["Hf", 0.2249, 0.6864, 0.8235], ["Hf", 0.2607, 0.2773, 0.9359], ["Hf", 0.0586, 0.6641, 0.7401], ["O", 0.7962, 0.9762, 0.6998], ["Hf", 0.5951, 0.7403, 0.6767], ["O", 0.5487, 0.5292, 0.8689], ["O", 0.6403, 0.0075, 0.876], ["O", 0.5355, 0.2176, 0.5879], ["N", 0.8201, 0.1741, 0.5437], ["O", 0.3189, 0.5352, 0.83], ["O", 0.4025, 0.289, 0.9643], ["N", 0.1599, 0.6951, 0.9763], ["Hf", 0.8163, 0.6192, 0.7755], ["N", 0.9492, 0.2098, 0.6355], ["N", 0.3696, 0.3089, 0.8014], ["Hf", 0.2771, 0.7691, 0.94], ["N", 0.7595, 0.5177, 0.7256], ["O", 0.5758, 0.3927, 0.7884], ["O", 0.6743, 0.3794, 0.539], ["Hf", 0.5596, 0.5186, 0.7407], ["N", 0.1845, 0.7898, 0.5273], ["O", 0.0592, 0.7509, 0.8285], ["O", 0.6054, 0.6306, 0.4789], ["O", 0.4046, 0.7671, 0.5724], ["O", 0.3148, 0.8213, 0.8086], ["Hf", 0.6891, 0.1062, 0.5763], ["Hf", 0.1343, 0.1554, 0.6279], ["O", 0.8692, 0.4369, 0.5061], ["Hf", 0.2347, 0.9457, 0.7805], ["O", 0.2548, 0.2633, 0.5104], ["O", 0.3514, 0.6199, 0.9146], ["O", 0.0596, 0.6072, 0.4965], ["O", 0.1448, 0.5862, 0.8719], ["O", 0.4255, 0.959, 0.8829], ["Hf", 0.1949, 0.1219, 0.5298], ["Al", 0.6538, 0.6172, 0.8442], ["N", 0.611, 0.3567, 0.7057], ["O", 0.533, 0.1915, 0.8579], ["O", 0.4362, 0.3884, 0.6273], ["O", 0.9125, 0.9482, 0.4915], ["Hf", 0.9684, 0.62, 0.8577], ["O", 0.8284, 0.4994, 0.6454], ["O", 0.2171, 0.1237, 0.7568], ["Hf", 0.4162, 0.0944, 0.5749], ["Hf", 0.0017, 0.3901, 0.8039], ["Hf", 0.0492, 0.7017, 0.5512], ["O", 0.2345, 0.1765, 0.8819], ["O", 0.1389, 0.9815, 0.8342], ["O", 0.5344, 0.9976, 0.6973]]}, "definitions": "The barrier for holes is the channel's valence edge less the insulator's, and that for electrons is the insulator's conduction edge less the channel's. By our own rule, the glass's valence edge passes over one filled level for every 20 anions, which in oxides usually puts it 0.2 to 0.7 eV under the highest, and with nitrogen can put it further. Its conduction edge passes over up to as many empty levels that are spread over fewer than ten atoms.", "run_times": ["r²SCAN and HSE06 on the channel's crystal in our DFT code (8 atoms): 279 s on 16 vCPUs (AMD EPYC).", "melt, quench and vibrations of the glass with PET-MAD, 6 runs (106 atoms): 945 to 2,847 s each on 4 vCPUs (AMD EPYC, Intel Xeon).", "r²SCAN relaxation of the glass in our DFT code, 6 runs (106 atoms): 215 to 670 s each on 16 vCPUs (AMD EPYC, Intel Xeon).", "levels of the glass in our DFT code, once with HSE06 and twice with dielectric-dependent PBE0, 6 runs (106 atoms): 436 to 1,176 s each on 16 vCPUs (AMD EPYC, Intel Xeon).", "melt and quench of the insulator on the channel with PET-MAD, 10 runs (247 atoms): 934 to 1,339 s each on 16 vCPUs (AMD EPYC).", "r²SCAN relaxation of the stack in our DFT code, 10 runs (247 atoms): 540 to 1,476 s each on 16 vCPUs (Intel Xeon)."]}